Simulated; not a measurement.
{"fragment": "MoO2Cl", "formula": "MoO2Cl", "covered_by": "O*, 15 in the cell, or 12.1 a nm²", "face": "tetragonal MoSi₂(112)", "about": "Part of a network of reactions for the thermal atomic layer deposition of MoSi2 on itself. The slab was cut from the crystal at rev-vdW-DF2's lattice (a = 3.215, c = 7.867 Å), and is 8.3 Å thick, with its lowest 57% of atoms held and Si outermost. In rev-vdW-DF2 it had the lowest surface energy of 19 endings of 9 low-index faces that aren't polar, each in its smallest cell, at chemical potentials midway between those of the film's equilibria with its two neighbouring solids. In rev-vdW-DF2's tests of this slab with Cl, CO and an adatom, a finer k-mesh than the energies' moved an energy of adsorption by up to 0.02 eV (1.8%), a wider cell (where the site was the same) by 0.03 eV (2.3%), and more held layers by 0.09 eV (7.4%), where the percentages are of those energies' mean size. Its outer atoms shift off their symmetric places, in patterns that lie within 0.02 eV a cell of one another. The film is taken to be this form of the crystal, though it may grow in another, or be amorphous.", "method": "Plane-wave PAW DFT in our DFT code. rev-vdW-DF2 made the structures and vibrations, from starts that learned potentials proposed, and r²SCAN+rVV10, optB88-vdW and RPBE are single points on those structures. optB88-vdW is close kin to rev-vdW-DF2, so their agreement shows little. RPBE has no dispersion, so it binds large fragments too weakly, to the slab and to each other. A star marks what is adsorbed. Energies are electronic, with no zero-point energy unless they say so. PET-MAD ran with D3 dispersion. The slab is Mo24Si60, with its lowest 48 atoms held, in a cell of 1.24 nm² by 25 Å, with a dipole correction. Its k-mesh is 2×2 shifted for structures and 3×3 for energies, which are extrapolated from a Gaussian smearing of 0.2 eV. Each energy had a search for lower electronic states. rev-vdW-DF2's also tested for a magnet, and the other methods have spin only where it found one. In a bond or a structure the slab's atoms are marked (s) and the layer's (l), and z is from the slab's highest atom under the layer alone. Atoms count as bonded within 1.22 times the sum of their covalent radii plus 0.1 Å, and hollows of different stacking aren't told apart. Wavenumbers are with the slab held still, so by the reduced mass the stretch of a bond to one of its atoms is too low, by up to about half where that atom is much the lighter. The layer is held still too, so the stretch of a heavy atom's bond to one of its light atoms can be several times too low. The layer's copies are spectators, and whatever the equation names is added to them. Every structure has that same count, which stay whole on the slab but are arranged anew, and its energy is taken against the layer alone, as its own search arranged it, which needn't be the lowest way. What is added can squeeze the spectators into the rest of a small cell, which can cost more than on a wide face at this coverage. Only a metal atom that is added, bare or in a complex, may bond to spectators, and not if one of its ligands is their like. Any other bond to one counts as another species, and so as another step. Whether such a layer would form, or last at a process's temperature, isn't tested here.", "the_layer_alone_in_rev-vdW-DF2": {"copies_by_their_bonds": {"O to 2 Si": 9, "O to 1 Mo and 2 Si": 6}, "it_rebuilds_the_face": "It moves atoms of the slab by up to about 1.5 Å."}, "known_errors": ["Against 9 binding energies of H, O and small molecules on Ru, Rh and Ir, derived from measurements, the mean absolute error was 0.33 eV (29% of the mean size) in rev-vdW-DF2, 0.49 (43%) in r²SCAN+rVV10, 0.33 (29%) in optB88-vdW and 0.29 (25%) in RPBE. In rev-vdW-DF2, all of them were too strong. RPBE's error is mostly that of NH₃ and two alkanes, which it binds too weakly or not at all. In rev-vdW-DF2, 7 differences between them of over 0.2 eV (0.61 on average) were 25% off, and 100% had the right sign. So rev-vdW-DF2 missed our pass mark (0.2 eV and 25%, with differences under 50% off and 85% right in sign). Trends between faces are barely tested. No measured case had a halogen, a precursor or a large ligand, or was on Mo or a compound.", "In all 26 whole reactions that were checked against tabulated enthalpies (of metal halides, carbonyls and RuO₄), all four methods put the way from the gaseous precursor to the film too far uphill, by a mean 1.6 to 1.9 eV a molecule (47% to 57% of the mean size). Their spread doesn't show this error, and how it's shared among the steps is unknown.", "That check is of clean faces. Among spectators only two values were checked, water's binding among O on Ru and CO's barrier to burning among O on Rh (with 0.44 of a layer, against the measured 0.5), and the mean absolute error was 0.18 eV (20% of the mean size) in rev-vdW-DF2, 0.33 (37%) in r²SCAN+rVV10, 0.18 (21%) in optB88-vdW and 0.27 (30%) in RPBE. These are too few for a pass.", "A lower arrangement may exist. A fragment that is no step's reactant has seldom had such a start.", "Of 161 random states and tops on covered faces, a search twice as long from another seed found one lower by over 0.1 eV for 29 (18%), by 1.12 eV at most, and only a higher one for 25. It found one for 1 of the 2 that had none.", "In 14 random cases with no spin in the narrower cells, VASP's r²SCAN+rVV10 gave the saddles' heights over their two ends within 0.008 eV of this program's on average (1.0% of their mean size), and 0.04 eV at worst."], "search": "The learned potential PET-MAD relaxed 56 starts, and then 32 changes to the lowest. Some were set aside, as it bonded to a spectator (23 starts); one of the slab's atoms left its site (7 starts); it broke up (5 starts). Another learned potential relaxed the lowest again. DFT relaxed 4 of the proposed structures.", "reaction": "MoO2Cl(g) → MoO2Cl*", "its_energy_eV": {"covered": {"rev-vdW-DF2": -2.0, "r²SCAN+rVV10": -2.76, "optB88-vdW": -1.85, "RPBE": -0.32, "range": "2.44 eV, 141% of their mean size (0.91 eV without RPBE)", "signs": "agree"}, "clean": {"rev-vdW-DF2": -4.8, "r²SCAN+rVV10": -5.19, "optB88-vdW": -4.75, "RPBE": -3.54}}, "rise_from_the_clean_face_eV": {"rev-vdW-DF2": 2.8, "r²SCAN+rVV10": 2.42, "optB88-vdW": 2.9, "RPBE": 3.22, "range": "0.80 eV, 28% of their mean size (0.48 eV without RPBE)", "signs": "agree"}, "in_rev-vdW-DF2": {"bonded": "Mo to 1 Mo and 5 Si; Cl to 1 Si; O to 1 Si (×2)", "bonded_on_the_clean_face": "Mo to 2 Mo and 5 Si; O to 1 Si (×2)", "bonds_to_the_slab_Å": {"Mo1–Si(s)": [2.46, 2.67, 2.7, 2.85, 2.85], "Mo1–Mo(s)": [3.27], "Cl2–Si(s)": [2.21], "O3–Si(s)": [1.67], "O4–Si(s)": [1.68]}, "own_bonds_Å": {"Mo1–Cl2": 2.58, "Mo1–O3": 1.91, "Mo1–O4": 1.84}, "bader_charge_e": -1.8, "bader_charges_e": {"Mo1": 1.32, "Cl2": -0.62, "O3": -1.27, "O4": -1.23}, "work_function_eV": {"the_layer_alone": 5.82, "with_it": 6.1}, "to_the_nearest_spectators_Å": ["O4–O(l) 2.60", "O4–O(l) 2.65", "O3–O(l) 2.67"], "structure_Å": "Mo1 0.00 0.00 0.24; Cl2 1.52 1.02 2.06; O3 0.83 -1.62 0.83; O4 -1.44 0.79 1.08; Si(s) 0.49 0.18 -2.38; Mo(s) -0.32 2.51 -1.83; Si(s) 2.38 1.26 0.04; Si(s) -1.07 -1.59 -1.29; Si(s) -2.03 1.99 0.07; Si(s) 1.47 -2.31 -0.55; O(l) -3.59 1.40 -0.25; O(l) -1.96 3.39 0.97; O(l) 1.43 -3.97 -0.28"}, "doubts": ["Some of these results are doubtful; see the notes after them."], "notes_on_the_results": {"doubts": ["MoO2Cl*, with the layer, moves an atom of the slab by about 1.59 Å, so it doesn't simply lie on the face as that was cut.", "MoO2Cl* on the clean face moves distant atoms of the slab by up to 0.41 Å, so its energy may include a change of the face itself."]}, "run_times": ["a search for a fragment's layers with the learned potential PET-MAD (105 atoms): 2,355 s on 16 vCPUs (AMD EPYC).", "anneals by molecular dynamics, and relaxations with a learned potential, and not DFT (99 atoms): 109 s on one shared H100.", "relaxations with a learned potential, and not DFT, 2 runs (99 to 103 atoms): 1 to 2 s each on one shared H100.", "rev-vdW-DF2 relaxation of a slab in our DFT code, 9 runs (99 to 103 atoms): 56 to 372 s each on 16 vCPUs (AMD EPYC, Intel Xeon).", "rev-vdW-DF2 single point on a slab in our DFT code, with a search for lower electronic states, 3 runs (99 to 103 atoms): 24 to 644 s each on 16 vCPUs (AMD EPYC, Intel Xeon).", "a search for a fragment's poses with the learned potential PET-MAD (88 atoms): 703 s on 16 vCPUs (AMD EPYC).", "a search for a fragment's poses among spectators with the learned potential PET-MAD (103 atoms): 491 s on 16 vCPUs (AMD EPYC).", "r²SCAN+rVV10 single point on a slab in our DFT code, with a search for lower electronic states, 2 runs (99 to 103 atoms): 122 to 434 s each on 16 vCPUs (AMD EPYC, Intel Xeon).", "optB88-vdW single point on a slab in our DFT code, with a search for lower electronic states, 2 runs (99 to 103 atoms): 39 to 190 s each on 16 vCPUs (AMD EPYC, Intel Xeon).", "RPBE single point on a slab in our DFT code, with a search for lower electronic states, 2 runs (99 to 103 atoms): 28 to 102 s each on 16 vCPUs (AMD EPYC, Intel Xeon).", "rev-vdW-DF2 force constants of an adsorbate by finite differences in our DFT code (103 atoms): 807 s on 16 vCPUs (Intel Xeon)."]}